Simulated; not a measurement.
{"formula": "Ni6BAs2", "space_group": "P-62m", "property": "orbital make-up of the electronic states", "method": {"name": "r²SCAN, with Löwdin's projections of the states", "program": "our DFT code", "known_error": "In our tests on 61 crystals, our DFT code and VASP agreed within 0.05 eV on a centre and 1 point on a share nine times in ten, but another choice of orbitals often changes a share by 10 to 60% of itself, and typically moves a centre by 0.1 eV, or by 0.3 for an early metal's d and 0.7 for a metal's p."}, "notes": ["Our DFT code projects the states on free atoms' orbitals, made orthogonal by Löwdin's method, and our own script averages over energy, so counts and shares are approximate.", "A shell's centre is the mean energy of the middle 80% of its filled states, over all its element's atoms, and its marks are the means around their 10% and 90% points. Its count includes its share of the bonds, so a formally empty shell has one too.", "Energies are from the Fermi level, and states are counted down to −12 eV, or −17 for B 2p, As 4s and As 4p. A shell may have gaps between its marks, so its centre is a mean and needn't be a level. Weight in a distant band can pull a mark far out, and the centre too.", "Densities of states are of both spins, and are converged to about 5%, except beside narrow peaks and in dips. Those at the Fermi level are averaged over about 0.1 eV, so beside a steep edge they take in its tail.", "The rest of the states lies in shells that aren't named, such as most elements' outer s, or in no orbital, as between the atoms. Most metals' empty p shells aren't projected on, so their neighbours' counts and shares take in part of that weight."], "structure": {"cell": {"a": 5.975, "c": 3.155}, "sites": [["Ni", "3f", 0.3776, 0, 0], ["Ni", "3g", 0.7598, 0, 0.5], ["B", "1a", 0, 0, 0], ["As", "2d", "1/3", "2/3", 0.5]], "relaxed_in": "r²SCAN", "starting_structure": "a calculated one from the Open Quantum Materials Database"}, "values": {"filled_shells": {"Ni 3d": {"electrons_per_atom": 8.8, "centre_eV": -2.42, "lower_mark_eV": -4.6, "upper_mark_eV": -1.1}, "B 2p": {"electrons_per_atom": 2.8, "centre_eV": -4.86, "lower_mark_eV": -7.2, "upper_mark_eV": -2.3}, "As 4s": {"electrons_per_atom": 1.6, "centre_eV": -12.91, "lower_mark_eV": -14.4, "upper_mark_eV": -6.9}, "As 4p": {"electrons_per_atom": 3.8, "centre_eV": -5.64, "lower_mark_eV": -7.8, "upper_mark_eV": -2.2}}, "states_at_the_fermi_level_per_eV_per_atom": 0.25, "mean_states_per_eV_per_atom_in_ranges_from_the_fermi_level": {"−1.5 to 0 eV": 0.92, "−0.3 to 0 eV": 0.21, "0 to 0.3 eV": 0.4, "0 to 1.5 eV": 0.43}, "shares_at_the_fermi_level_percent": {"Ni 3d": 69, "As 4p": 16, "As 4s": 6, "B 2p": 4, "the rest": 5}, "states_at_the_fermi_level_per_eV_per_atom_of_its_element": {"Ni 3d": 0.26, "B 2p": 0.081, "As 4s": 0.064, "As 4p": 0.19}}, "ground_state": {"method": "r²SCAN", "program": "our DFT code", "energy_above_hull_meV_per_atom": 0, "magnetic_order": "none"}, "notes_on_the_results": {"notes": ["Within 1.5 eV of the Fermi level the density of states, per eV and atom and averaged over about 0.1 eV, is highest (2.91) at the lower end of that range. Within 1.5 eV of the Fermi level it is lowest (0.17) at −0.30 eV."]}, "run_times": {"this_property": ["Our DFT code, r²SCAN single point with density of states (9 atoms, 539 k-points, 3,549-point k-mesh for the density of states): 69 s on 4 vCPUs (AMD EPYC)."]}}